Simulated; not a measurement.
{"formula": "LaYIrGe2", "space_group": "C2/m", "property": "optical response and colour of a metal", "method": {"name": "r²SCAN", "program": "dft", "known_error": "In our tests on 21 metals, its reflectance near 633 nm missed the measured one by 4 percentage points in the median, but by 19 to 28 in copper, TiN and AuAl₂, and in an earlier test by 38 in VN."}, "notes": ["The spectrum is that of independent particles, without local fields or spin–orbit coupling. The free electrons' damping isn't calculated, but taken as 0.1 eV. The transitions between bands are smeared by 0.1 eV, and their lifetimes, which would smooth peaks and dips, are left out.", "A reflectance is a flat surface's at normal incidence, and the colour is that of its mirror reflection in daylight. They and ε are means over polarisations. The film is free-standing and has that mean ε, and the sunlight is AM1.5G. The sphere is far smaller than the wavelength, and a value for a range is a mean over photon energy.", "r²SCAN misplaces the f levels of La, so the transitions from or to them are unreliable.", "The lowest plasmon is taken as the first energy at which ε₁ rises through zero with an ε₂ under 2, or under 5 if that zero is sharp. The strongest peak of energy loss can lie far higher. Over 8 eV ε₁ often grazes zero, so the plasmon can be many eV wide, and another zero could have counted. Its energy hasn't been tested against measurement."], "values": {"unscreened_plasma_energy_of_free_electrons_eV": 2.74, "least_unscreened_plasma_energy_over_polarisations_eV": 2.11, "polarisation_of_plasmon_and_onset": "in the direction in which the crystal conducts best", "lowest_plasmon_eV": 14.28, "interband_onset_eV": null, "reflectance_percent": {"450 nm": 41, "550 nm": 43, "633 nm": 46, "650 nm": 45}, "permittivity_at_633_nm": {"ε1": 4.0, "ε2": 16}, "interband_ε2": {"0.5 eV": 49, "0.75 eV": 32, "1 eV": 23, "1.25 eV": 17, "1.5 eV": 16, "2 eV": 15, "3 eV": 12, "5 eV": 10}, "colour_CIELAB": {"L*": 72, "a*": 2, "b*": 2, "C*": 3}, "sunlight_absorbed_by_an_opaque_piece_percent": 52, "daylight_through_a_10_nm_film_percent": 33, "width_of_hyperbolic_range_eV": 0.0, "absorption_of_a_small_sphere_in_water_um2_per_um3": {"400 to 700 nm": 16, "700 to 1350 nm": 7.0}, "mean_interband_ε2_from_800_to_2500_nm": 26}, "structure": {"cell": {"a": 10.981, "b": 4.239, "c": 11.094, "beta": 116.69}, "sites": [["La", "4i", 0.2062, 0, 0.1494], ["Y", "4i", 0.4105, 0, 0.6087], ["Ir", "4i", 0.0552, 0, 0.8018], ["Ge", "4i", 0.1165, 0, 0.6076], ["Ge", "4i", 0.4574, 0, 0.0875]], "relaxed_in": "r²SCAN", "starting_structure": "a calculated one from the Open Quantum Materials Database"}, "ground_state": {"method": "r²SCAN", "program": "dft", "energy_above_hull_meV_per_atom": 21, "magnetic_order": "none"}, "notes_on_the_results": {"notes": ["The free electrons' plasma energy is 2.74 eV (3.2 along b, 2.8 at 28° from c and 2.1 at 54° from a). The plasmon is given for light polarised in the direction in which the crystal conducts best. That polarisation's ε₁ first rises through zero at 0.84 eV, but with an ε₂ of 32 that is too damped to count as a plasmon. The lowest zero that is sharp, or has little loss, is the plasmon at 14.28 eV.", "For light polarised in the direction in which the crystal conducts best, the ε₂ of the transitions between bands is already over 1 at 0.3 eV, the lowest energy that is looked at, so no onset is given. A clear window, in which it stays under 1 just above the plasmon, is looked for only where the plasmon lies under 5 eV.", "At 633 nm, depending on the polarisation, the reflectance runs from 42 to 49%, a contrast of 7 points.", "The absorption of a small sphere of it in water has no strong, clear peak between 0.5 and 5 eV, but rises to 48 μm² per μm³ by 5 eV. The sphere's plasmon needs ε₁ near −3.5 and a small ε₂.", "From 0.84 eV to 1.36 eV, ε₁ is negative for one polarisation and positive for another, and that is the widest of several such stretches. But to count as hyperbolic it has to be larger in size than ε₂ in both, and no such range is 0.05 eV wide. Within that stretch it comes nearest at 1.11 eV, where ε is −5.2 + 25i along b and 3.9 + 19i at 49° from a."]}, "run_times": {"this_property": ["r²SCAN single point with independent-particle optics (10 atoms, 288 k-points, 144-point k-mesh for the optics, 177 bands, k·p interpolation between the k-points): 47 s on 16 vCPUs (AMD EPYC)."]}}